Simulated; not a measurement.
{"formula": "TlNpCl6", "space_group": "P-31c", "property": "magnetic ordering temperature, exchange couplings and magnons", "method": {"name": "r²SCAN+U (U = 1 eV on Np) fit to collinear orders' energies, with a classical Monte Carlo", "program": "The DFT code and UppASD 6.0.2", "known_error": "Our tests had too few crystals with such spins to give its error."}, "notes": ["These values belong to the calculated collinear order, which may well not be the real one, and another order would have others.", "The couplings are from the energies of collinear orders, with the relaxed crystal held. 9 runs were made, in cells of up to 32 atoms. The k-meshes have 8 to 32 points.", "The Curie–Weiss temperature is much rougher than an ordering temperature, and can have the wrong sign where couplings compete.", "With the same couplings, quantum spins S would have mean-field and Curie–Weiss temperatures (S + 1)/S times as large as these classical ones.", "With a U the couplings and magnons may still be too strong. Classical spins order too low, which can hide that in the temperature.", "The remaining notes are on the crystal's structure and ground state.", "The ground state's moments on neptunium are the spins alone, without the orbital moments that spin–orbit coupling brings. The real moments on neptunium, and their order, may be quite different, or they may vanish.", "With spin–orbit coupling a gap in r²SCAN+U is usually too narrow, so it needn't be nearer the real one than the gap without.", "r²SCAN+U can choose the wrong magnetic order, or give one to a crystal that really has none."], "caution": "Some of these results are doubtful; see the notes after them.", "structure": {"cell": {"a": 6.845, "c": 12.964}, "sites": [["Tl", "2c", "1/3", "2/3", 0.25], ["Np", "2b", 0, 0, 0], ["Cl", "12i", 0.0545, 0.3233, 0.6139]], "relaxed_in": "r²SCAN+U (U = 1 eV on Np)", "starting_structure": "a calculated one from the Alexandria database"}, "values": {"curie_temperature_K": null}, "ground_state": {"method": "r²SCAN+U", "program": "dft", "energy_above_hull_meV_per_atom": 77, "magnetic_order": "ferromagnetic", "kind_of_order_is_decided_in_this_method": false}, "notes_on_the_results": {"notes": ["The fit is too poor for any of the figures below to be given as a value. Such a misfit comes from couplings of more than two spins, from orbitals that are filled differently in different orders, or from longer couplings than could be fitted.", "They are fitted to E = −Σ J e·e over pairs of unit vectors, so a positive J favours parallel spins. There are 2 couplings, out to 6.8 Å, which take in those of longer bonds. Of the couplings, 1 is too small to tell from none, and taken as none. The fit misses the energies by 0.13 meV per spin, where those energies span 0.73 meV per spin. The spins are Np 2.0 μB, by the orders' net moments. Spin–orbit coupling is left out, and the functional describes the f moments of Np badly, so what follows may be far from the truth.", "The chief couplings in meV, each with the first atom's number of such neighbours: Np–Np +0.13 (6 at 6.85 Å).", "All of one atom's couplings add up to: Np +0.78 meV.", "In the model this order is stable against every small turn, so no spiral, canting or other order lies lower.", "In a classical Monte Carlo (UppASD) it orders at 1.5 K, against 3.0 K in mean field. In one direction its order has next to no stiffness, since its layers or chains are hardly coupled or since couplings cancel, and a lone layer or chain of such spins never quite orders. So the Monte Carlo's figure is only an estimate: the temperature at which the order spreads across the finite sample that was simulated, or across one of its layers. Whether and where the real crystal orders would depend on its anisotropy and on quantum fluctuations, which are left out. The Curie–Weiss temperature is +3.0 K for these classical spins.", "Magnons, by UppASD's linear spin-wave theory without anisotropy: their band is 1.2 meV wide, and some spins twist almost freely, at least in one direction, so no stiffness is given for the long waves.", "The remaining notes are on the crystal's structure and ground state.", "The magnetic order is undecided, since the lowest states are too close to rank with confidence.", "The gap depends on the order: in r²SCAN+U and on the same k-points, another state, with opposed spins and no net moment, has a gap that is 0.09 eV wider."]}, "run_times": {"this_property": ["r²SCAN+U single point, 7 runs (32 atoms, spin-polarised): from 40 s (8 k-points) to 1.7 min (12 k-points) on 16 vCPUs, summing to 7.9 min.", "r²SCAN+U single point, 2 runs (16 atoms, 32 k-points, spin-polarised): 57 to 63 s each on 4 vCPUs (Intel Xeon).", "UppASD, classical Heisenberg Monte Carlo temperature scan with the model's ground state and spin waves (2 spins and 6 couplings per cell, supercells of some thousands of spins): 25 s on 16 vCPUs (AMD EPYC).", "Together these used 2.4 vCPU-hours."]}}